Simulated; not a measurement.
{"formula": "K(H2S)(SH)", "space_group": "Cmc2_1", "property": "relaxed structure and formation energy", "method": {"name": "r²SCAN+rVV10", "program": "dft", "known_error": "On layered crystals in our tests, it missed measured formation enthalpies by 0.08 eV per atom and volumes by 1.9% on average. Its competing phases and elements may have used any of our builds. Put on one zero, their energies agreed within 0.13 meV per atom in nine of ten, but about one magnetic run in fifty ended in another state."}, "notes": ["A learned potential took the relaxation's first steps, and DFT finished it. No distortion of lower symmetry was looked for, except any that an order of spins or orbitals brings, so the crystal may be unstable against one.", "The hull is built from a list of measured and predicted phases of these elements, in the same method. Most of those were relaxed by a learned potential and then loosely by DFT, which in a few left the potential's cell as it was.", "The formation energy leaves out zero-point energy, which matters with so much hydrogen.", "A label such as H1 counts that element's sites, in the structure's order.", "The formation energy is relative to bcc K, H₂ molecules and orthorhombic S₈.", "Our list of phases has no other structure of this formula, so none was compared.", "The gap in r²SCAN+rVV10 is typically 20 to 30% too narrow, by our tests."], "caution": "Some of these results are doubtful; see the notes after them.", "structure": {"cell": {"a": 5.821, "b": 12.143, "c": 5.707}, "sites": [["K", "4a", 0, 0.2361, 0], ["H", "4a", 0, 0.4681, 0.3401], ["H", "8b", 0.1699, 0.0143, 0.5262], ["S", "4a", 0, 0.0911, 0.5086], ["S", "4a", 0, 0.3808, 0.4875]], "relaxed_in": "r²SCAN+rVV10", "before_relaxation": {"source": "a calculated one, made by putting other elements into a structure from the Materials Project or the Crystallography Open Database and relaxing it with the learned potential PET-OMat", "space_group": "Cmc2_1", "cell": {"a": 5.103, "b": 13.603, "c": 7.322}, "sites": [["K", "4a", 0, 0.1637, 0], ["H", "4a", 0, 0.4784, 0.2987], ["H", "8b", 0.199, 0.0816, 0.4932], ["S", "4a", 0, 0.1536, 0.4937], ["S", "4a", 0, 0.4699, 0.4832]]}}, "values": {"formation_energy_eV_per_atom": -0.519, "energy_above_hull_meV_per_atom": 28, "cohesive_energy_eV_per_atom": 2.87, "band_gap_eV": 4.14, "gap_is_direct": true, "least_direct_gap_eV": 4.14, "density_g_per_cm3": 1.75, "volume_Å3_per_atom": 16.81, "magnetic_order": "none", "dimensions_of_bonding": 2, "is_polar": true, "nearest_neighbours_Å": {"H–S": 1.35, "K–S": 3.24}, "neighbours": {"K": "9 S at 3.24 to 3.97 Å [1 more S at 4.65 Å]", "H1": "1 S at 1.35 Å, facing 1 S at 2.72 Å (S–H···S 171°)", "H2": "1 S at 1.36 Å, facing 1 S at 2.52 Å (S–H···S 170°)", "S1": "2 H at 1.36 Å (93° apart) and 5 K at 3.31 to 3.97 Å", "S2": "1 H at 1.35 Å and 4 K (2 at 3.24, 1 at 3.29 and 1 at 3.41 Å)"}, "lowest_mixture_of_other_formulas": [{"formula": "H2S", "space_group": "Pbcm", "share_of_atoms": 0.5, "formation_energy_eV_per_atom": -0.175, "structure_is_from": "the Materials Project"}, {"formula": "KSH", "space_group": "P2_1/m", "share_of_atoms": 0.5, "formation_energy_eV_per_atom": -0.92, "structure_is_from": "the Materials Project"}], "energy_above_that_mixture_meV_per_atom": 28}, "notes_on_the_results": {"notes": ["The crystal's relaxation moved far from the starting structure.", "The strongest bonds, judged by their lengths, form layers, and the shortest contact between those is H–H at 2.27 Å. Between atoms other than H it is S–S at 3.61 Å.", "No moments survive from a start with parallel spins.", "The band gap is direct, at Γ."]}, "run_times": {"relaxation_and_ground_state": ["r²SCAN+rVV10 single point (12 atoms, 48 k-points, spin-polarised): 16 s on 4 vCPUs (Intel Xeon).", "r²SCAN+rVV10 relaxation, 2 runs (12 atoms, 48 k-points): 6 s (2 steps) and 49 s (17 steps) on 4 vCPUs.", "r²SCAN+rVV10 relaxation (12 atoms, 200 k-points, 2 steps): 9 s on 16 vCPUs (Intel Xeon).", "r²SCAN+rVV10 single point with band energies (12 atoms, 48 k-points, bands at 58 k-points): 6 s on 16 vCPUs (Intel Xeon).", "r²SCAN+rVV10 single point with band energies (12 atoms, 48 k-points, bands at 14 k-points): 6 s on 4 vCPUs (AMD EPYC).", "Together these used 9.1 vCPU-minutes."]}}